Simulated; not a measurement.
{"formula": "SrLaPS", "space_group": "R3m", "property": "band gap under pressure", "method": {"name": "r²SCAN+rVV10, from cells of slightly less and more volume with the shape and atoms relaxed, at 0 K", "program": "dft", "known_error": "In our tests of r²SCAN on nine mostly stiff crystals without moments, the gap's dE/d ln V was on average 1.0 eV from the measured one and its dE/dP 7 meV per GPa, though a soft crystal's error per GPa can be many times that."}, "notes": ["The remaining notes are on the crystal's structure and ground state.", "The gap in r²SCAN+rVV10 is typically 20 to 30% too narrow, by our tests."], "values": {"gap_slope_with_pressure_meV_per_GPa": -39.6, "gap_slope_with_log_volume_eV": 2.46, "least_direct_gap_slope_with_log_volume_eV": 2.6, "hydrostatic_bulk_modulus_GPa": 62.1}, "structure": {"cell": {"a": 4.286, "c": 20.951}, "sites": [["Sr", "3a", 0, 0, 0], ["La", "3a", 0, 0, 0.4956], ["P", "3a", 0, 0, 0.7546], ["S", "3a", 0, 0, 0.2467]], "relaxed_in": "r²SCAN+rVV10", "starting_structure": "a calculated one from the Alexandria database"}, "ground_state": {"method": "r²SCAN+rVV10", "program": "dft", "energy_above_hull_meV_per_atom": 67, "band_gap_eV": 1.17, "magnetic_order": "none"}, "notes_on_the_results": {"notes": ["With 2% less and more volume (steps of 0.02 in ln V), and the shape and atoms relaxed, the pressure changes by +1.29 and −1.19 GPa, which is a bulk modulus of 62.1 GPa. Each 1% of volume changes a by 0.32% and c by 0.37%.", "The r²SCAN+rVV10 gap changes by −51 meV when squeezed and by +48 meV when stretched, so dE/d ln V is 2.46 eV and dE/dP is −39.6 meV per GPa.", "The least direct gap changes by −53 meV when squeezed and by +50 meV when stretched, so its dE/d ln V is 2.60 eV and its dE/dP is −41.8 meV per GPa."]}, "run_times": {"this_property": ["r²SCAN+rVV10 relaxation in a fixed cell, 5 runs (4 atoms, 392 k-points): from 7 s (1 step) to 41 s (4 steps) on 4 vCPUs (Intel Xeon), summing to 2.1 min.", "r²SCAN+rVV10 single point with band energies, 3 runs (4 atoms, 108 k-points, bands at 39 k-points): 6 to 13 s each on 4 vCPUs (Intel Xeon), summing to 29 s.", "Together these used 10 vCPU-minutes."]}}